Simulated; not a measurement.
{"formula": "La2NiTiO6", "space_group": "P2_1/c", "property": "shifts of the vibrations at Γ with pressure", "method": {"name": "harmonic modes at Γ, from force constants by displacements in r²SCAN+U, in cells with 2% less and more volume, with the shape and atoms relaxed, in the same magnetic order", "program": "The DFT code, with our own scripts for the modes and their slopes", "known_error": "We haven't tested a magnet's slopes against measurement, but in 14 insulators without moments, half of 62 measured slopes, all under 10 cm⁻¹ per GPa, were met within 0.4."}, "notes": ["A Grüneisen parameter is −d ln ν/d ln V, and a slope is that times the frequency over the bulk modulus, both at zero pressure and 0 K.", "In our tests, two codes' Grüneisen parameters differed by up to 0.15 for lines above 170 cm⁻¹, and mostly by up to 0.4 for those from 90 to 150, and none under 90 was compared. For a line near 90 cm⁻¹ that pressure softens fast, they were −5.9 and −4.4.", "Polar modes are taken at their transverse frequencies.", "The cell's angles change too, so the axes' changes needn't add up to the volume's.", "The remaining notes are on the crystal's structure and ground state.", "In our tests on oxides of divalent Mn or Ni, the gap in r²SCAN with a U was mostly too narrow, by up to 1.8 eV.", "r²SCAN+U can choose the wrong magnetic order, or give one to a crystal that really has none."], "values": {"highest_mode_slope_cm-1_per_GPa": 6.3, "highest_mode_gruneisen_parameter": 1.49, "least_gruneisen_parameter_of_modes_from_50_cm-1": -1.7, "modes": [{"frequency_cm-1": 84, "symmetry": "Au", "allowed_in": "infrared", "gruneisen_parameter": 1.4, "slope_cm-1_per_GPa": 0.7, "kinetic_energy_and_motion": "La 92%"}, {"frequency_cm-1": 88, "symmetry": "Ag", "allowed_in": "Raman", "gruneisen_parameter": -0.3, "slope_cm-1_per_GPa": -0.2, "kinetic_energy_and_motion": "La 90%"}, {"frequency_cm-1": 102, "symmetry": "Bg", "allowed_in": "Raman", "gruneisen_parameter": 1.1, "slope_cm-1_per_GPa": 0.6, "kinetic_energy_and_motion": "La 96%"}, {"frequency_cm-1": 103, "symmetry": "Bu", "allowed_in": "infrared", "gruneisen_parameter": 1.8, "slope_cm-1_per_GPa": 1.1, "kinetic_energy_and_motion": "La 87%"}, {"frequency_cm-1": 106, "symmetry": "Au", "allowed_in": "infrared", "gruneisen_parameter": 2.4, "slope_cm-1_per_GPa": 1.5, "kinetic_energy_and_motion": "La 83%"}, {"frequency_cm-1": 127, "symmetry": "Ag", "allowed_in": "Raman", "gruneisen_parameter": 1.3, "slope_cm-1_per_GPa": 1.0, "kinetic_energy_and_motion": "La 66%, O 34%"}, {"frequency_cm-1": 136, "symmetry": "Ag", "allowed_in": "Raman", "gruneisen_parameter": 2.0, "slope_cm-1_per_GPa": 1.6, "kinetic_energy_and_motion": "La 98%"}, {"frequency_cm-1": 141, "symmetry": "Bg", "allowed_in": "Raman", "gruneisen_parameter": 1.0, "slope_cm-1_per_GPa": 0.8, "kinetic_energy_and_motion": "La 98%"}, {"frequency_cm-1": 148, "symmetry": "Bg", "allowed_in": "Raman", "gruneisen_parameter": -1.7, "slope_cm-1_per_GPa": -1.5, "kinetic_energy_and_motion": "O 76%, La 24%"}, {"frequency_cm-1": 155, "symmetry": "Bu", "allowed_in": "infrared", "gruneisen_parameter": 2.3, "slope_cm-1_per_GPa": 2.1, "kinetic_energy_and_motion": "La 38%, O 37%, Ni 18%"}, {"frequency_cm-1": 156, "symmetry": "Au", "allowed_in": "infrared", "gruneisen_parameter": 1.4, "slope_cm-1_per_GPa": 1.4, "kinetic_energy_and_motion": "La 39%, O 31%, Ni 20%"}, {"frequency_cm-1": 161, "symmetry": "Bu", "allowed_in": "infrared", "gruneisen_parameter": 2.2, "slope_cm-1_per_GPa": 2.1, "kinetic_energy_and_motion": "La 36%, O 31%, Ni 23%"}, {"frequency_cm-1": 169, "symmetry": "Au", "allowed_in": "infrared", "gruneisen_parameter": 1.4, "slope_cm-1_per_GPa": 1.5, "kinetic_energy_and_motion": "Ni 49%, O 32%"}, {"frequency_cm-1": 171, "symmetry": "Bu", "allowed_in": "infrared", "gruneisen_parameter": 1.34, "slope_cm-1_per_GPa": 1.4, "kinetic_energy_and_motion": "Ni 54%, O 26%, Ti 17%"}, {"frequency_cm-1": 171, "symmetry": "Bg", "allowed_in": "Raman", "gruneisen_parameter": 0.15, "slope_cm-1_per_GPa": 0.2, "kinetic_energy_and_motion": "O 64%, La 36%"}, {"frequency_cm-1": 179, "symmetry": "Bg", "allowed_in": "Raman", "gruneisen_parameter": -0.33, "slope_cm-1_per_GPa": -0.3, "kinetic_energy_and_motion": "O 67%, La 33%"}, {"frequency_cm-1": 184, "symmetry": "Ag", "allowed_in": "Raman", "gruneisen_parameter": 0.46, "slope_cm-1_per_GPa": 0.5, "kinetic_energy_and_motion": "O 57%, La 43%"}, {"frequency_cm-1": 204, "symmetry": "Au", "allowed_in": "infrared", "gruneisen_parameter": 1.29, "slope_cm-1_per_GPa": 1.6, "kinetic_energy_and_motion": "Ni 75%, Ti 17%"}, {"frequency_cm-1": 237, "symmetry": "Au", "allowed_in": "infrared", "gruneisen_parameter": 1.84, "slope_cm-1_per_GPa": 2.6, "kinetic_energy_and_motion": "O 62%, Ti 24%"}, {"frequency_cm-1": 239, "symmetry": "Bu", "allowed_in": "infrared", "gruneisen_parameter": 1.43, "slope_cm-1_per_GPa": 2.0, "kinetic_energy_and_motion": "O 60%, Ni 22%"}, {"frequency_cm-1": 250, "symmetry": "Au", "allowed_in": "infrared", "gruneisen_parameter": 1.75, "slope_cm-1_per_GPa": 2.6, "kinetic_energy_and_motion": "O 69%, Ni 26%"}, {"frequency_cm-1": 254, "symmetry": "Ag", "allowed_in": "Raman", "gruneisen_parameter": 0.32, "slope_cm-1_per_GPa": 0.5, "kinetic_energy_and_motion": "O 99%"}, {"frequency_cm-1": 261, "symmetry": "Bu", "allowed_in": "infrared", "gruneisen_parameter": 2.21, "slope_cm-1_per_GPa": 3.5, "kinetic_energy_and_motion": "Ni 51%, O 48%"}, {"frequency_cm-1": 264, "symmetry": "Au", "allowed_in": "infrared", "gruneisen_parameter": 2.03, "slope_cm-1_per_GPa": 3.2, "kinetic_energy_and_motion": "Ni 55%, O 42%"}, {"frequency_cm-1": 269, "symmetry": "Bu", "allowed_in": "infrared", "gruneisen_parameter": 2.15, "slope_cm-1_per_GPa": 3.5, "kinetic_energy_and_motion": "Ni 60%, O 32%"}, {"frequency_cm-1": 290, "symmetry": "Au", "allowed_in": "infrared", "gruneisen_parameter": 0.9, "slope_cm-1_per_GPa": 1.6, "kinetic_energy_and_motion": "O 59%, Ti 30%"}, {"frequency_cm-1": 295, "symmetry": "Au", "allowed_in": "infrared", "gruneisen_parameter": 1.91, "slope_cm-1_per_GPa": 3.4, "kinetic_energy_and_motion": "O 62%, Ni 17%"}, {"frequency_cm-1": 300, "symmetry": "Ag", "allowed_in": "Raman", "gruneisen_parameter": 0.73, "slope_cm-1_per_GPa": 1.3, "kinetic_energy_and_motion": "O 98%"}, {"frequency_cm-1": 305, "symmetry": "Bu", "allowed_in": "infrared", "gruneisen_parameter": 1.62, "slope_cm-1_per_GPa": 3.0, "kinetic_energy_and_motion": "O 76%, Ni 19%"}, {"frequency_cm-1": 309, "symmetry": "Bg", "allowed_in": "Raman", "gruneisen_parameter": 1.67, "slope_cm-1_per_GPa": 3.1, "kinetic_energy_and_motion": "O 91%"}, {"frequency_cm-1": 319, "symmetry": "Bu", "allowed_in": "infrared", "gruneisen_parameter": 1.07, "slope_cm-1_per_GPa": 2.0, "kinetic_energy_and_motion": "O 70%"}, {"frequency_cm-1": 334, "symmetry": "Au", "allowed_in": "infrared", "gruneisen_parameter": 1.39, "slope_cm-1_per_GPa": 2.8, "kinetic_energy_and_motion": "O 65%, Ti 27%"}, {"frequency_cm-1": 343, "symmetry": "Ag", "allowed_in": "Raman", "gruneisen_parameter": 0.53, "slope_cm-1_per_GPa": 1.1, "kinetic_energy_and_motion": "O 99%"}, {"frequency_cm-1": 351, "symmetry": "Bu", "allowed_in": "infrared", "gruneisen_parameter": 1.34, "slope_cm-1_per_GPa": 2.8, "kinetic_energy_and_motion": "Ti 49%, O 41%"}, {"frequency_cm-1": 365, "symmetry": "Bu", "allowed_in": "infrared", "gruneisen_parameter": 1.09, "slope_cm-1_per_GPa": 2.4, "kinetic_energy_and_motion": "Ti 62%, O 35%"}, {"frequency_cm-1": 366, "symmetry": "Au", "allowed_in": "infrared", "gruneisen_parameter": 0.99, "slope_cm-1_per_GPa": 2.2, "kinetic_energy_and_motion": "Ti 62%, O 35%"}, {"frequency_cm-1": 368, "symmetry": "Bu", "allowed_in": "infrared", "gruneisen_parameter": 1.02, "slope_cm-1_per_GPa": 2.2, "kinetic_energy_and_motion": "Ti 51%, O 46%"}, {"frequency_cm-1": 371, "symmetry": "Bg", "allowed_in": "Raman", "gruneisen_parameter": 1.0, "slope_cm-1_per_GPa": 2.2, "kinetic_energy_and_motion": "O 98%"}, {"frequency_cm-1": 418, "symmetry": "Au", "allowed_in": "infrared", "gruneisen_parameter": 0.8, "slope_cm-1_per_GPa": 2.0, "kinetic_energy_and_motion": "O 53%, Ti 37%"}, {"frequency_cm-1": 419, "symmetry": "Bg", "allowed_in": "Raman", "gruneisen_parameter": 0.48, "slope_cm-1_per_GPa": 1.2, "kinetic_energy_and_motion": "O 99%"}, {"frequency_cm-1": 427, "symmetry": "Ag", "allowed_in": "Raman", "gruneisen_parameter": 0.79, "slope_cm-1_per_GPa": 2.0, "kinetic_energy_and_motion": "O 100%"}, {"frequency_cm-1": 433, "symmetry": "Ag", "allowed_in": "Raman", "gruneisen_parameter": 0.93, "slope_cm-1_per_GPa": 2.4, "kinetic_energy_and_motion": "O 100%"}, {"frequency_cm-1": 440, "symmetry": "Bu", "allowed_in": "infrared", "gruneisen_parameter": 0.3, "slope_cm-1_per_GPa": 0.8, "kinetic_energy_and_motion": "O 74%, Ti 20%"}, {"frequency_cm-1": 478, "symmetry": "Au", "allowed_in": "infrared", "gruneisen_parameter": 1.96, "slope_cm-1_per_GPa": 5.6, "kinetic_energy_and_motion": "O 94%; stretches Ni–O"}, {"frequency_cm-1": 482, "symmetry": "Ag", "allowed_in": "Raman", "gruneisen_parameter": 2.7, "slope_cm-1_per_GPa": 7.8, "kinetic_energy_and_motion": "O 100%; stretches Ni–O and Ti–O"}, {"frequency_cm-1": 484, "symmetry": "Bg", "allowed_in": "Raman", "gruneisen_parameter": 2.46, "slope_cm-1_per_GPa": 7.1, "kinetic_energy_and_motion": "O 100%; stretches Ni–O and Ti–O"}, {"frequency_cm-1": 493, "symmetry": "Ag", "allowed_in": "Raman", "gruneisen_parameter": 2.47, "slope_cm-1_per_GPa": 7.3, "kinetic_energy_and_motion": "O 100%; stretches Ni–O and Ti–O"}, {"frequency_cm-1": 499, "symmetry": "Bu", "allowed_in": "infrared", "gruneisen_parameter": 2.57, "slope_cm-1_per_GPa": 7.7, "kinetic_energy_and_motion": "O 93%; stretches Ti–O and Ni–O"}, {"frequency_cm-1": 502, "symmetry": "Bg", "allowed_in": "Raman", "gruneisen_parameter": 0.89, "slope_cm-1_per_GPa": 2.7, "kinetic_energy_and_motion": "O 100%"}, {"frequency_cm-1": 511, "symmetry": "Au", "allowed_in": "infrared", "gruneisen_parameter": 2.27, "slope_cm-1_per_GPa": 7.0, "kinetic_energy_and_motion": "O 95%; stretches Ti–O and Ni–O"}, {"frequency_cm-1": 519, "symmetry": "Au", "allowed_in": "infrared", "gruneisen_parameter": 2.34, "slope_cm-1_per_GPa": 7.3, "kinetic_energy_and_motion": "O 93%; stretches Ti–O and Ni–O"}, {"frequency_cm-1": 523, "symmetry": "Bu", "allowed_in": "infrared", "gruneisen_parameter": 2.2, "slope_cm-1_per_GPa": 6.9, "kinetic_energy_and_motion": "O 96%; stretches Ti–O and Ni–O"}, {"frequency_cm-1": 539, "symmetry": "Bu", "allowed_in": "infrared", "gruneisen_parameter": 2.07, "slope_cm-1_per_GPa": 6.7, "kinetic_energy_and_motion": "O 96%; stretches Ti–O and Ni–O"}, {"frequency_cm-1": 550, "symmetry": "Au", "allowed_in": "infrared", "gruneisen_parameter": 1.31, "slope_cm-1_per_GPa": 4.3, "kinetic_energy_and_motion": "O 73%, Ti 26%; stretches Ti–O"}, {"frequency_cm-1": 627, "symmetry": "Bg", "allowed_in": "Raman", "gruneisen_parameter": 1.67, "slope_cm-1_per_GPa": 6.3, "kinetic_energy_and_motion": "O 98%; stretches Ni–O and Ti–O"}, {"frequency_cm-1": 691, "symmetry": "Bg", "allowed_in": "Raman", "gruneisen_parameter": 1.45, "slope_cm-1_per_GPa": 6.0, "kinetic_energy_and_motion": "O 100%; stretches Ti–O and Ni–O"}, {"frequency_cm-1": 711, "symmetry": "Ag", "allowed_in": "Raman", "gruneisen_parameter": 1.49, "slope_cm-1_per_GPa": 6.3, "kinetic_energy_and_motion": "O 100%; stretches Ti–O and Ni–O"}], "bulk_modulus_GPa": 167, "percent_change_of_axes_for_1_percent_of_volume": {"a": 0.24, "b": 0.44, "c": 0.29}}, "structure": {"cell": {"a": 5.552, "b": 5.588, "c": 9.622, "beta": 125.27}, "sites": [["La", "4e", 0.2422, 0.0353, 0.7492], ["Ni", "2a", 0, 0, 0], ["Ti", "2d", 0.5, 0, 0.5], ["O", "4e", 0.1808, 0.2066, 0.4596], ["O", "4e", 0.2521, 0.72, 0.4578], ["O", "4e", 0.3348, 0.0176, 0.2571]], "relaxed_in": "r²SCAN+U (U = 2.4 eV on Ni and 1.4 eV on Ti)", "starting_structure": "a calculated one from the Open Quantum Materials Database"}, "ground_state": {"method": "r²SCAN+U", "program": "dft", "energy_above_hull_meV_per_atom": 0, "magnetic_order": "antiferromagnetic"}, "notes_on_the_results": {"notes": ["A separate calculation of its harmonic spectrum, by frozen waves, found no imaginary mode at its own wavevectors."]}, "run_times": {"this_property": ["r²SCAN+U relaxation in a fixed cell, 7 runs (40 atoms, 80 k-points, spin-polarised): from 65 s (2 steps) to 2.4 min (4 steps) on 16 vCPUs (AMD EPYC), summing to 12 min.", "r²SCAN+U finite-difference Γ-point phonons with their ground state, 3 runs (40 atoms, 16 k-points, spin-polarised): 15 to 19 min each on 16 vCPUs (AMD EPYC), summing to 51 min.", "Together these used 17 vCPU-hours."]}}